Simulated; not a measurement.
{"material": "amorphous SiO₂/largely crystalline HfO₂ with an oxide layer of Ac, at 3.6×10¹⁴ cations/cm²", "family": "thinner and thicker dipole layers between amorphous silica and largely crystalline hafnia", "design": {"dopant": "Ac", "codopant": null, "share": 50, "cations": 4}, "added_cations_1e14_per_cm2": {"Ac": 3.63}, "method": "Learned potentials made this structure. NEP89 quenched the two films, and PET-MAD relaxed them, and then, with every mass set to 25 u, melted the middle of the stack at 5000 K, held it at 3200 K for 4.5 ps, cooled it to 1400 K in 9 ps and then to 100 K, and relaxed it. r²SCAN at 500 eV (PAW, Γ point, dipole correction) then relaxed it for up to 12 steps, towards 0.12 eV/Å. Atoms tagged 0 stayed where the potentials put them, and those tagged 2 moved as one body. The undoped stacks' and crystalline oxides' values were calculated beforehand in the DFT code, with the same PAW files. A threshold shift is the vacuum step of a blank, which is the same stack with a layer of HfO₂, less this stack's. The blank's layer has as many cations as this one. What HSE06 adds to the blank is taken from a blank with eight. No cell was tested for whether bonds still join the silica to the hafnia.", "check_against_measurements": "At this dose the method failed its check. With La, Al and Y, mean shifts from the blank were 0.165 V off, where predicting no shift gives 0.166, though the three came out in the measured order. From the stack with no layer, which wasn't the check's zero, they were 0.05 V off. The measured values were interpolated or scaled from other doses, and the other elements and quantities are unchecked at this one. No measured shift was compared for Ac.", "limits": "There is no silicon channel, gate metal or fixed charge, and the layer was put at the interface by hand. The potentials have no explicit long-range electrostatics. PET-MAD's energies favour large dipoles more than r²SCAN's do, so it probably exaggerates differences between layers. The slab's free faces can set its gap. The melt's height is fixed by an assumed volume for each oxide, which the added thickness mostly repeats.", "note": "This is one small glass. Its step scatters from glass to glass by 0.6 to 1.2 V, depending on the layer, so only the mean of many is a prediction. A state's shares are as the DFT code divides it among the atoms, and another division would give other shares.", "zero_of_the_shifts": "The blank only adds HfO₂ to HfO₂, which should shift nothing, yet its vacuum step lies 0.21 ± 0.05 V from that of the stack with no layer, for an unknown cause. So the zero of these shifts is unsure by about that much, and those from the blank were mostly more negative than the measured ones.", "threshold_shift_of_all_cells_V": {"mean": -0.321, "standard_error": 0.074, "cells": 128, "mean_from_the_stack_with_no_layer": -0.108}, "r2SCAN": {"vacuum_step_hafnia_less_silica_eV": -1.717, "slab_gap_eV": 3.919, "highest_filled_state_shares": {"Si": 0.01, "O": 0.88, "Hf": 0.01, "Ac": 0.1}, "lowest_empty_state_shares": {"Si": 0.0, "O": 0.39, "Hf": 0.61, "Ac": 0.0}, "threshold_shift_V": 0.379, "largest_force_left_eV_per_angstrom": 0.073, "dopants": {"Ac": {"effective_coordination_number": 5.78, "oxygen_bond_angstrom": 2.518, "share_of_its_oxygens_on_Si": 0.5, "share_of_its_oxygens_on_Hf": 0.6}}, "Si_O_Si_bridges": 42, "oxygens_on_one_Si": 12, "O_O_bonds": 0}, "structure_from_the_learned_potentials": {"cell_angstrom": [10.5, 10.5, 28.0], "elements": "Si O O O O Si Si O O O Si O Si O O Si Si O Si Si O O O O O O O Si O O Si O O O O O O O Si O Si Si O O Si O Si O O O O Si O O O O Si O O O Si O O Si O O Si O O Si Si Si O O O O Hf O O Hf Hf O O O O O Hf O O O O O Hf O O O Hf O O O O O O Hf O O Hf Hf Hf O O O O O Hf O O Hf Hf Hf O O Hf O O Hf O O O O Hf Hf O O Hf O Hf O Hf Hf O Hf Hf O O O Ac O O Ac O O Ac Ac", "tags": "1111101001001000110101010100110100111100100110101001001000011110010110111121112112111211121211222122111121221212211111122222212121221122221222221111111111", "positions_angstrom": [[6.511, 3.982, 14.249], [6.414, 6.334, 10.954], [1.788, 8.456, 11.395], [8.726, 0.082, 13.581], [6.974, 4.494, 12.729], [1.683, 9.349, 5.833], [9.294, 6.673, 9.583], [3.358, 4.165, 8.429], [4.925, 0.256, 5.591], [4.696, 4.477, 11.364], [9.61, 0.079, 6.017], [5.833, 0.377, 8.057], [2.679, 2.022, 11.38], [0.012, 7.313, 8.709], [5.95, 8.423, 5.261], [5.747, 9.278, 8.327], [8.3, 2.582, 9.924], [3.607, 2.392, 12.618], [7.364, 8.308, 6.105], [6.494, 8.723, 14.003], [2.105, 6.207, 7.676], [8.725, 7.65, 10.662], [8.967, 1.576, 5.839], [7.302, 4.898, 15.318], [4.511, 8.769, 7.382], [5.724, 8.8, 9.871], [7.072, 8.589, 7.689], [4.584, 9.181, 5.788], [8.205, 1.447, 11.114], [5.861, 7.408, 14.671], [1.116, 0.447, 8.138], [6.74, 8.518, 12.402], [8.209, 4.13, 6.53], [3.106, 8.949, 5.11], [10.265, 8.243, 13.388], [2.502, 6.176, 12.49], [9.9, 2.309, 13.061], [8.473, 8.376, 17.567], [8.014, 2.541, 6.761], [8.266, 6.064, 8.43], [9.442, 9.29, 14.258], [0.682, 6.831, 7.305], [0.907, 7.991, 6.226], [2.198, 0.542, 11.765], [5.844, 7.864, 11.18], [1.533, 2.036, 8.123], [9.291, 1.037, 12.319], [8.243, 2.182, 8.333], [1.334, 4.879, 9.598], [2.145, 10.183, 7.145], [6.48, 2.259, 6.354], [1.208, 9.962, 11.102], [10.131, 0.107, 7.575], [10.202, 5.732, 6.649], [10.257, 10.406, 11.622], [7.892, 6.78, 5.936], [8.597, 5.654, 6.88], [3.987, 2.076, 7.163], [8.492, 9.428, 5.698], [9.878, 2.998, 10.034], [0.383, 4.104, 10.578], [3.299, 6.605, 9.968], [7.189, 3.772, 10.255], [5.31, 1.259, 6.795], [0.48, 10.253, 5.139], [3.343, 2.034, 9.895], [3.064, 2.584, 8.361], [1.273, 10.203, 9.53], [4.368, 7.894, 11.867], [2.675, 5.5, 8.996], [2.94, 7.3, 11.402], [6.251, 4.7, 11.237], [8.921, 3.162, 17.415], [0.096, 5.558, 19.244], [1.834, 9.438, 21.076], [3.426, 7.938, 18.703], [6.714, 1.023, 15.833], [8.049, 8.422, 14.719], [8.833, 9.438, 21.075], [3.751, 9.367, 17.296], [1.826, 6.62, 18.724], [3.585, 9.112, 22.889], [5.729, 8.161, 17.512], [5.628, 5.628, 17.154], [0.313, 8.046, 18.495], [1.83, 1.465, 20.875], [6.994, 7.121, 16.341], [1.802, 10.208, 17.478], [3.565, 5.443, 19.179], [5.334, 4.186, 21.075], [5.989, 2.7, 16.918], [8.834, 4.19, 21.078], [5.121, 6.724, 18.818], [5.133, 0.396, 17.008], [3.583, 1.419, 22.829], [0.082, 6.671, 22.839], [3.585, 0.051, 21.358], [6.046, 10.142, 14.532], [7.084, 6.67, 22.834], [1.835, 4.19, 21.073], [1.918, 5.91, 16.906], [7.05, 0.378, 19.243], [3.698, 0.208, 19.208], [5.33, 1.588, 18.756], [0.086, 3.86, 22.888], [8.513, 5.894, 17.134], [5.333, 7.966, 22.465], [0.083, 0.053, 21.359], [7.253, 4.264, 17.595], [7.082, 3.86, 22.89], [8.431, 0.592, 16.906], [0.083, 9.114, 22.888], [8.831, 1.466, 20.878], [6.957, 2.441, 14.445], [3.413, 4.297, 12.997], [2.201, 4.281, 14.581], [1.495, 2.547, 17.066], [8.527, 1.676, 18.771], [9.073, 6.836, 18.789], [8.833, 7.966, 22.465], [8.835, 6.717, 20.881], [3.585, 6.67, 22.837], [5.333, 2.714, 22.464], [5.331, 1.465, 20.878], [0.083, 1.42, 22.831], [1.98, 1.384, 18.599], [7.082, 9.111, 22.889], [4.903, 4.254, 14.353], [5.331, 6.713, 20.881], [6.985, 2.987, 19.183], [8.834, 2.715, 22.464], [1.833, 7.967, 22.469], [3.636, 2.65, 18.628], [7.116, 5.802, 19.229], [0.084, 5.305, 21.366], [5.335, 9.436, 21.073], [3.584, 5.304, 21.363], [7.084, 1.419, 22.836], [10.121, 9.677, 17.478], [7.084, 5.302, 21.363], [1.832, 6.717, 20.884], [1.834, 2.715, 22.461], [7.085, 0.053, 21.361], [3.583, 3.861, 22.889], [10.391, 9.558, 15.528], [1.54, 3.318, 11.522], [10.371, 3.374, 15.177], [9.832, 5.407, 10.784], [10.208, 5.505, 14.321], [8.755, 6.461, 12.769], [10.385, 0.614, 19.006], [3.179, 8.473, 15.724], [3.496, 4.028, 16.657], [1.605, 7.034, 14.737]]}, "structure_after_r2SCAN": {"cell_angstrom": [10.5, 10.5, 28.0], "elements": "Si O O O O Si Si O O O Si O Si O O Si Si O Si Si O O O O O O O Si O O Si O O O O O O O Si O Si Si O O Si O Si O O O O Si O O O O Si O O O Si O O Si O O Si O O Si Si Si O O O O Hf O O Hf Hf O O O O O Hf O O O O O Hf O O O Hf O O O O O O Hf O O Hf Hf Hf O O O O O Hf O O Hf Hf Hf O O Hf O O Hf O O O O Hf Hf O O Hf O Hf O Hf Hf O Hf Hf O O O Ac O O Ac O O Ac Ac", "tags": "1111101001001000110101010100110100111100100110101001001000011110010110111121112112111211121211222122111121221212211111122222212121221122221222221111111111", "positions_angstrom": [[6.305, 4.19, 14.227], [6.269, 6.414, 10.946], [1.652, 8.501, 11.41], [8.515, 0.215, 13.459], [6.803, 4.609, 12.696], [1.683, 9.349, 5.833], [9.272, 6.711, 9.584], [3.358, 4.165, 8.429], [4.925, 0.256, 5.591], [4.543, 4.525, 11.3], [9.61, 0.079, 6.017], [5.833, 0.377, 8.057], [2.644, 2.037, 11.38], [0.012, 7.313, 8.709], [5.95, 8.423, 5.261], [5.747, 9.278, 8.327], [8.214, 2.679, 9.899], [3.56, 2.428, 12.618], [7.364, 8.308, 6.105], [6.273, 8.947, 13.944], [2.105, 6.207, 7.676], [8.63, 7.718, 10.589], [8.967, 1.576, 5.839], [7.036, 5.167, 15.28], [4.511, 8.769, 7.382], [5.647, 8.858, 9.863], [7.072, 8.589, 7.689], [4.584, 9.181, 5.788], [8.076, 1.545, 11.064], [5.569, 7.68, 14.634], [1.116, 0.447, 8.138], [6.587, 8.648, 12.368], [8.209, 4.13, 6.53], [3.106, 8.949, 5.11], [10.053, 8.424, 13.396], [2.394, 6.221, 12.419], [9.788, 2.418, 12.99], [8.131, 8.681, 17.527], [8.014, 2.541, 6.761], [8.266, 6.064, 8.43], [9.197, 9.469, 14.228], [0.682, 6.831, 7.305], [0.907, 7.991, 6.226], [2.12, 0.576, 11.78], [5.704, 7.939, 11.173], [1.533, 2.036, 8.123], [9.169, 1.152, 12.25], [8.243, 2.182, 8.333], [1.321, 4.878, 9.586], [2.145, 10.183, 7.145], [6.48, 2.259, 6.354], [1.108, 10.022, 11.103], [10.131, 0.107, 7.575], [10.202, 5.732, 6.649], [10.158, 10.533, 11.554], [7.892, 6.78, 5.936], [8.597, 5.654, 6.88], [3.987, 2.076, 7.163], [8.492, 9.428, 5.698], [9.788, 3.11, 10.035], [0.334, 4.174, 10.587], [3.231, 6.673, 9.938], [7.078, 3.863, 10.208], [5.31, 1.259, 6.795], [0.48, 10.253, 5.139], [3.324, 2.03, 9.898], [3.064, 2.584, 8.361], [1.263, 10.217, 9.531], [4.226, 8.003, 11.838], [2.675, 5.5, 8.996], [2.822, 7.362, 11.358], [6.099, 4.766, 11.194], [8.593, 3.464, 17.431], [-0.272, 5.879, 19.229], [1.458, 9.798, 21.051], [3.057, 8.236, 18.64], [6.395, 1.266, 15.816], [7.801, 8.614, 14.686], [8.457, 9.798, 21.049], [3.378, 9.674, 17.248], [1.465, 6.915, 18.666], [3.209, 9.472, 22.864], [5.386, 8.458, 17.48], [5.289, 5.92, 17.129], [-0.037, 8.35, 18.466], [1.454, 1.825, 20.849], [6.669, 7.43, 16.319], [1.444, 10.532, 17.461], [3.201, 5.769, 19.168], [4.958, 4.546, 21.05], [5.661, 2.968, 16.883], [8.458, 4.55, 21.053], [4.764, 7.034, 18.776], [4.778, 0.678, 16.958], [3.207, 1.779, 22.804], [-0.294, 7.031, 22.814], [3.209, 0.411, 21.333], [5.855, 10.383, 14.459], [6.708, 7.03, 22.809], [1.459, 4.55, 21.048], [1.591, 6.192, 16.868], [6.681, 0.69, 19.224], [3.342, 0.526, 19.194], [4.974, 1.885, 18.712], [-0.29, 4.22, 22.863], [8.153, 6.194, 17.138], [4.957, 8.325, 22.44], [-0.293, 0.413, 21.334], [6.919, 4.552, 17.555], [6.706, 4.22, 22.865], [8.093, 0.887, 16.903], [-0.293, 9.473, 22.863], [8.455, 1.826, 20.853], [6.817, 2.675, 14.483], [3.212, 4.338, 12.952], [1.981, 4.392, 14.512], [1.147, 2.847, 17.08], [8.177, 1.981, 18.748], [8.713, 7.157, 18.763], [8.457, 8.326, 22.44], [8.459, 7.077, 20.855], [3.209, 7.03, 22.812], [4.957, 3.074, 22.439], [4.955, 1.825, 20.853], [-0.293, 1.78, 22.806], [1.626, 1.701, 18.591], [6.706, 9.471, 22.864], [4.695, 4.414, 14.304], [4.955, 7.073, 20.856], [6.619, 3.299, 19.154], [8.458, 3.074, 22.439], [1.457, 8.327, 22.443], [3.296, 2.96, 18.621], [6.747, 6.128, 19.218], [-0.292, 5.665, 21.34], [4.959, 9.796, 21.047], [3.208, 5.663, 21.338], [6.708, 1.779, 22.81], [9.795, 9.979, 17.452], [6.708, 5.662, 21.338], [1.456, 7.077, 20.858], [1.458, 3.075, 22.435], [6.709, 0.413, 21.336], [3.207, 4.221, 22.863], [10.071, 9.837, 15.52], [1.5, 3.348, 11.508], [10.093, 3.554, 15.177], [9.826, 5.505, 10.799], [9.993, 5.7, 14.303], [8.534, 6.609, 12.741], [10.028, 0.918, 19.017], [2.84, 8.794, 15.685], [3.207, 4.318, 16.636], [1.392, 7.203, 14.61]]}, "run_times": ["melt and quench of 2 cells with the learned potential PET-MAD, 64 runs (154 atoms): 1,925 to 4,629 s each on 4 vCPUs (AMD EPYC, Intel Xeon).", "r²SCAN relaxation, 128 runs (154 atoms): 229 to 1,231 s each on 16 vCPUs (AMD EPYC, Intel Xeon).", "HSE06 single point, 4 runs (154 atoms): 626 to 1,275 s each on 16 vCPUs (AMD EPYC)."]}